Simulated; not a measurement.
{"formula": "Ba3GeO5", "space_group": "P-43m", "property": "relaxed structure and formation energy", "method": {"name": "r²SCAN", "program": "dft", "known_error": "On oxides and halides in our tests, it missed measured formation enthalpies by 0.07 eV per atom and volumes by 1% on average. Its competing phases and elements may have used any of our builds. Put on one zero, their energies agreed within 0.13 meV per atom in nine of ten, but about one magnetic run in fifty ended in another state."}, "notes": ["The hull is built from a list of measured and predicted phases of these elements, in the same method. Most of those were relaxed by a learned potential and then loosely by DFT, which in a few left the potential's cell as it was.", "A label such as O1 counts that element's sites, in the structure's order.", "The formation energy is relative to bcc Ba, diamond Ge and O₂ molecules.", "The gap in r²SCAN is typically 20 to 30% too narrow, by our tests."], "caution": "Some of these results are doubtful; see the notes after them.", "values": {"formation_energy_eV_per_atom": -2.665, "energy_above_hull_meV_per_atom": 73, "cohesive_energy_eV_per_atom": 5.35, "band_gap_eV": 2.91, "gap_is_direct": true, "least_direct_gap_eV": 2.91, "density_g_per_cm3": 5.43, "volume_Å3_per_atom": 19.2, "magnetic_order": "none", "dimensions_of_bonding": 3, "is_polar": false, "nearest_neighbours_Å": {"Ge–O": 1.76, "Ba–O": 2.7}, "neighbours": {"Ba": "6 O (4 at 2.70 and 2 at 2.78 Å)", "Ge": "4 O at 1.76 Å [GeO₄ tetrahedron]", "O1": "6 Ba at 2.78 Å", "O2": "1 Ge at 1.76 Å and 3 Ba at 2.70 Å"}, "shortest_distances_of_other_pairs_Å": {"Ba–Ba": 3.94, "Ba–Ge": 3.94}, "lowest_mixture_of_other_formulas": [{"formula": "Ba2GeO4", "space_group": "P2_1/c", "share_of_atoms": 0.778, "formation_energy_eV_per_atom": -2.717, "structure_is_from": "the Materials Project"}, {"formula": "BaO", "space_group": "Fm-3m", "share_of_atoms": 0.222, "formation_energy_eV_per_atom": -2.759, "structure_is_from": "the Materials Project"}], "energy_above_that_mixture_meV_per_atom": 62}, "measured": ["Measured on Ba3GeO5 (tetragonal): density 5.79 g/cm³."], "structure": {"cell": {"a": 5.57}, "sites": [["Ba", "3c", 0, 0.5, 0.5], ["Ge", "1a", 0, 0, 0], ["O", "1b", 0.5, 0.5, 0.5], ["O", "4e", 0.1828, 0.1828, 0.1828]], "relaxed_in": "r²SCAN", "before_relaxation": {"source": "a calculated one from the Open Quantum Materials Database", "space_group": "P-43m", "cell": {"a": 5.56}, "sites": [["Ba", "3c", 0, 0.5, 0.5], ["Ge", "1a", 0, 0, 0], ["O", "1b", 0.5, 0.5, 0.5], ["O", "4e", 0.1842, 0.1842, 0.1842]]}}, "notes_on_the_results": {"notes": ["A learned potential took the relaxation's first steps, and DFT finished it. Its relaxation looked for no distortion of lower symmetry, except any that an order of spins or orbitals brings. A separate calculation of its harmonic phonons, in the same method, gave an imaginary mode. That may mean that the crystal would distort at 0 K. These values are for the structure as given.", "Through its 6 O, Ba shares edges with 8 Ba, and corners with 2 Ba (Ba–O–Ba 180°) and 4 Ge. Through its 4 O, Ge shares corners with 12 Ba.", "The crystal lies 73 meV per atom above another structure of this formula, one from the Materials Project in space group P4/ncc. That structure has a formation energy of −2.738 eV per atom and 17.5 Å³ per atom, and is listed with 36 atoms in its primitive cell. On its own mesh of k-points, that structure's gap is 3.8 eV in r²SCAN.", "No moments survive from a start with parallel spins.", "The band gap is direct, at Γ."]}, "run_times": {"relaxation_and_ground_state": ["The learned potential PET-MAD, first guess at the structure, which DFT may not use (9 atoms): 13 s on 4 vCPUs (Intel Xeon).", "r²SCAN single point, 2 runs (9 atoms): 11 s (54 k-points, spin-polarised) and 12 s (256 k-points) on 4 vCPUs (AMD EPYC).", "r²SCAN relaxation (9 atoms, 54 k-points, 5 steps): 12 s on 4 vCPUs (AMD EPYC).", "r²SCAN single point with band energies, 2 runs (9 atoms, 54 k-points): 7 s (bands at 2 k-points) and 14 s (bands at 36 k-points) on 4 vCPUs (AMD EPYC).", "Together these used 4.6 vCPU-minutes."]}}